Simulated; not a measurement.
{"material": "A free film of polar orthorhombic (Pca2₁) ZrO2 with (101) faces, 8 layers of cations thick, at its crystal's own lattice, with 1 × (NH3 taken up) on each face of the cell", "series": ["A free film of polar orthorhombic (Pca2₁) ZrO2 with (101) faces, 8 layers of cations thick, at its crystal's own lattice, with both faces ended alike. What changes is the ending.", "A free film of a compound in the phase polar orthorhombic (Pca2₁) with (101) faces, 8 layers of cations thick, at its crystal's own lattice, with 1 × (NH3 taken up) on each face of the cell. What changes is the compound.", "A free film of ZrO2 with faces that come from the fluorite cube's {110}, 8 layers of cations thick, at its crystal's own lattice, with 1 × (NH3 taken up) on each face of the cell. What changes is the phase and its face.", "A free film of polar orthorhombic (Pca2₁) ZrO2 with (101) faces, 8 layers of cations thick, at its crystal's own lattice, with n × (NH3 taken up) on each face of the cell. What changes is the number n."], "method": "Plane-wave PAW DFT in VASP 6.6.1, with static nuclei and a 600 eV cutoff, on a neutral periodic film of Zr16O32H6N2 with 14 Å of vacuum and a dipole correction. It was cut from the crystal's r²SCAN+rVV10 structure (indexed on a cell of 5.273, 5.062 and 5.085 Å at 90.0°, 90.0° and 90.0°), with a face of 5.062 × 7.325 Å at 90.0°. Energies are on a 2×1 k-mesh that is shifted off Γ. Levels are on a 2×2 one with Γ, which can miss a band's edge, and so are HSE06's energies, as differences from r²SCAN+rVV10's. One-shot HSE06 is HSE06's energy and levels on r²SCAN+rVV10's orbitals, without self-consistency. There is no vibrational energy, substrate or electrode. The learned potential PET-MAD, with an electrostatic term of ours, relaxed 1378 arrangements of a face on 2 cuts of the crystal, with the inside held, and then 103 whole films. It also relaxed 5 starts made from the forms that like films take at another thickness or strain, in a smaller cell or in a like compound. With steps from PET-MAD, r²SCAN+rVV10 relaxed 5 structures, and this is the lowest that keeps the phase. The others ended -0.41, -0.52, -0.52 and -0.80 eV from it. One that only DFT keeps may have little or no barrier against leaving its phase. No larger cell was searched, and no other phase unless this film or a like one fell into it. Every atom was free, with no symmetry. The other functionals' values are single points on that structure and on its crystal's. By our own marks, a film keeps its phase if at most a twentieth of its middle layers' bonds break, as few are new, and as vectors they lie within 0.35 Å of the crystal's on average. A bond that moves by over 1.2 Å counts as broken.", "known_errors": ["r²SCAN+rVV10's adsorption energies of water, with no vibrations, against 10 heats measured on oxides' powders: 39% off on average (our mark is 25%), and 10 are too large in size; the changes between them are 59% off (mark 50%), and 26 of 33 go the right way. This missed our marks.", "r²SCAN+rVV10's adsorption energies of water and ammonia, with no vibrations, against 6 from thermal desorption off single faces of TiO2 and MgO: 24% off on average (our mark is 25%), and 5 are too large in size; the changes between them are 40% off (mark 50%), and 6 of 6 go the right way. This met our marks.", "r²SCAN+rVV10's surface energies with water, against 7 measured on powders: 62% off on average (our mark is 25%), and 0 are too large in size; the changes between them are 92% off (mark 50%), and 13 of 17 go the right way. This missed our marks.", "The crystals' ionisation energies in HSE06, one-shot or self-consistent, against 9 from photoemission on oxides and GaN: 7% off on average (our mark is 10%), and 3 are too large in size; the changes between them are 71% off (mark 50%), and 24 of 27 go the right way. This missed our marks.", "A search with twice the effort, from another seed, found a lower form, by over 0.02 J/m², in 3 of 34 films with an ending or moved ions that keep their phase. The largest gain was 0.09 J/m², or 8% of their mean surface energy.", "The records give the forms so found, but a film with no such start may have missed as much.", "With hydrogen on the faces, the levels depend on which of several nearly tied arrangements is lowest. In 33 of our first 94 watered films with several forms, those within 0.1 eV of each other differed by over 0.5 eV in the vacuum's step, and by up to 1.9 eV, or 30% of an ionisation energy.", "In PBEsol, Quantum ESPRESSO's energies for each area differ from VASP's by 1.1% on average, in 82 of our bare films.", "On average over the 319 of our bare ZrO2 films that had both, one-shot HSE06 differs from self-consistent HSE06 by 0.2% in the energy for each area, +0.05 eV (+0.6%) in the ionisation energy and +0.12 eV (+2.4%) in the gap."], "doubts": ["Some of these results are doubtful; see the notes after them."], "thickness_at_the_crystal's_density_nm": 1.46, "r²SCAN+rVV10_phase": "Of the 81 bonds that its middle has as cut, it has broken 2, and it has made 3 new. As vectors they lie 0.33 Å from the crystal's. The coordination there is 6.3. So it keeps its phase. It is only metastable, as another film that was found lies 0.80 eV a cell (50 meV per cation) lower in r²SCAN+rVV10, at the same lattice. Of the 81 bonds that that one's middle has as cut, it has broken 15, and it has made 8 new. As vectors they lie 0.67 Å from the crystal's. The coordination there is 6.7. So it has left its phase, as it was cut. Of the compound's crystals that we calculated, each turned and strained to fit, the nearest to its middle is polar orthorhombic (Pca2₁), with the atoms a root-mean-square 0.13 Å off, and the next is non-polar orthorhombic (Pbcn), at 0.36 Å. So it may be the same phase turned or shifted.", "energies": {"about": "The film's energy over that of its crystal and the gases, for the area of its two faces, so it's their mean. The cell takes up 2 NH3, as free molecules at 0 K.", "excess_energy_J_per_m2": {"r²SCAN+rVV10": 1.462, "r²SCAN": 1.273, "PBEsol": 1.195, "LDA": 1.293, "one-shot HSE06": 1.17, "spread_as_percent_of_the_main_value": 20}, "the_compound's_usual_phase": "monoclinic (P2₁/c)", "the_film's_energy_over_that_phase's_crystal_and_the_gases_meV_per_cation": {"r²SCAN+rVV10": 457.8, "r²SCAN": 418.3, "PBEsol": 398.1, "LDA": 414.0, "one-shot HSE06": 400.9}, "its_own_crystal's_part_of_that_meV_per_cation": {"r²SCAN+rVV10": 34.8, "r²SCAN": 50.0, "PBEsol": 52.3, "LDA": 40.1, "one-shot HSE06": 62.4}, "coverage": "2.70 × (NH3 taken up) per nm²", "energy_of_the_change_from_the_bare_film_eV": {"for": "each (NH3 taken up)", "r²SCAN+rVV10": -1.576, "r²SCAN": -1.453, "PBEsol": -1.362, "LDA": -1.69, "one-shot HSE06": -1.412, "methods_agree_on_the_sign": "yes"}}, "r²SCAN+rVV10_stress": {"about": "The film's stress beyond its crystal's, as the mean of its two faces. It's positive where a face would shrink, and x is along the cell's first axis.", "excess_stress_N_per_m": {"xx": -2.89, "yy": 1.91, "xy": 1.26}}, "r²SCAN+rVV10_polarisation": {"the_crystal's_bound_charge_by_formal_charges": "0.91 e on each face of the cell (39 μC/cm²), positive on the bottom", "cations'_mean_shift_against_the_anions_along_x_y_and_the_normal_A": {"in_the_crystal": [0.0, -0.201, -0.208], "in_the_film's_middle": [0.002, -0.097, -0.03]}, "about_that_shift": "The film's is the crystal's, plus the mean change in each middle cation's offset from the centre of the 8 anions that are its nearest in the unstrained crystal.", "that_shift_in_the_middle_along_the_crystal's_as_percent_of_it": 31}, "levels_eV": {"the_top's_vacuum_over_the_bottom's": {"r²SCAN+rVV10": 1.27, "r²SCAN": 1.28, "PBEsol": 1.16, "LDA": 1.17}, "about_the_edges": "Against the vacuum beside each face. The film's own edges are its last filled and first empty levels, wherever in the film they lie. The crystal's edges are those of the bulk, placed by the mean potential at the middle layers' cations, so they leave out surface states and confinement.", "the_film's_own_edges": {"r²SCAN+rVV10": {"top": {"ionisation_energy": 5.7, "electron_affinity": 2.97}, "bottom": {"ionisation_energy": 4.43, "electron_affinity": 1.69}, "gap": 2.74}, "one-shot HSE06": {"top": {"ionisation_energy": 6.36, "electron_affinity": 2.49}, "bottom": {"ionisation_energy": 5.09, "electron_affinity": 1.21}, "gap": 3.87}}, "the_crystal's_edges": {"r²SCAN+rVV10": {"top": {"ionisation_energy": 7.38, "electron_affinity": 3.0}, "bottom": {"ionisation_energy": 6.11, "electron_affinity": 1.72}, "gap": 4.38}, "one-shot HSE06": {"top": {"ionisation_energy": 8.12, "electron_affinity": 2.52}, "bottom": {"ionisation_energy": 6.85, "electron_affinity": 1.25}, "gap": 5.6}}, "change_in_the_crystal's_ionisation_energy_from_the_bare_film_as_the_faces'_mean": {"r²SCAN+rVV10": -0.05, "one-shot HSE06": -0.04, "methods_agree_on_the_sign": "too close to tell"}}, "r²SCAN+rVV10_structure": {"about": "Coordinations are Hoppe's effective ones, with their weighted bond lengths. An anion's charge is Bader's, with its hydrogens'. A face's anions are those down to 1.2 Å under its outer layer of cations.", "space_group_within_0.05_A": "P1", "its_cut_leaves_two_like_faces": false, "the_crystal": {"coordination": 6.8, "bond_A": 2.148, "bader_charge_e": 2.68, "anions": ["4 O on 3 cations at 2.12 Å, -1.33 e", "4 O on 4 cations at 2.19 Å, -1.35 e"]}, "layers_of_cations_from_the_top": {"coordination": [5.4, 6.3, 6.4, 6.3, 6.1, 6.5, 5.7, 5.8], "bond_A": [2.102, 2.129, 2.136, 2.134, 2.124, 2.135, 2.12, 2.097], "bader_charge_e": [2.63, 2.68, 2.68, 2.68, 2.68, 2.68, 2.66, 2.63]}, "spacings_between_them_A": [1.674, 1.953, 1.835, 1.873, 1.724, 2.069, 1.527], "their_changes_from_the_crystal's_percent": [-8.5, 6.7, 0.3, 2.4, -5.8, 13.0, -16.5], "each_face's_anions_and_any_foreign_ones_inside": {"top": ["1 NH2 on 1 cation at 2.05 Å, -0.57 e", "1 O on 2 cations at 1.96 Å, -1.23 e", "3 O on 3 cations at 2.13 Å, -1.33 e", "1 OH on 2 cations at 2.22 Å, -0.70 e"], "bottom": ["1 NH2 on 2 cations at 2.33 Å, -0.62 e", "4 O on 3 cations at 2.13 Å, -1.31 e", "1 OH on 1 cation at 1.99 Å, -0.68 e"]}, "cell_A": [[5.062, 0.0, 0.0], [0.0, 7.325, 0.0], [0.0, 0.0, 32.2]], "fractional_positions": {"H": "0.8555 0.1879 0.7830; 0.7354 0.3960 0.7765; 0.1110 0.9495 0.7284; 0.7430 0.5085 0.2655; 0.8911 0.3110 0.2598; 0.0122 0.0058 0.2170", "N": "0.7803 0.2772 0.7622; 0.8729 0.4208 0.2791", "O": "0.9237 0.9537 0.7229; 0.5618 0.4832 0.6960; 0.0572 0.5926 0.6939; 0.4837 0.9966 0.6913; 0.0536 0.2247 0.6626; 0.4633 0.7315 0.6376; 0.9415 0.8433 0.6360; 0.5219 0.2585 0.6335; 0.9702 0.4928 0.6010; 0.5364 0.9901 0.5829; 0.0575 0.0922 0.5783; 0.5021 0.5230 0.5736; 0.0496 0.7531 0.5405; 0.4943 0.2492 0.5271; 0.9779 0.3379 0.5202; 0.5311 0.7862 0.5182; 0.0048 0.0037 0.4775; 0.5176 0.5045 0.4694; 0.5089 0.0495 0.4634; 0.0294 0.5914 0.4618; 0.0328 0.2709 0.4234; 0.4654 0.7710 0.4164; 0.5169 0.2954 0.4042; 0.9526 0.8551 0.4028; 0.9920 0.5079 0.3606; 0.4404 0.0177 0.3564; 0.4899 0.5674 0.3536; 0.9283 0.0928 0.3379; 0.9667 0.7824 0.3055; 0.3770 0.2883 0.3030; 0.4503 0.7879 0.2913; 0.0851 0.0713 0.2400", "Zr": "0.7293 0.2216 0.7004; 0.7373 0.7434 0.6884; 0.2583 0.4812 0.6490; 0.2795 0.0080 0.6358; 0.7481 0.7425 0.5836; 0.7441 0.2718 0.5799; 0.2730 0.0091 0.5276; 0.2726 0.5286 0.5219; 0.7547 0.2745 0.4697; 0.7450 0.7865 0.4635; 0.2521 0.0407 0.4146; 0.2614 0.5175 0.4115; 0.7112 0.8101 0.3528; 0.6860 0.3022 0.3448; 0.2109 0.5615 0.3061; 0.2172 0.0143 0.2966"}}, "notes_on_the_results": {"doubts": ["By formal charges, the crystal's polarisation and any moved ions leave over 11 μC/cm² on each face. So its energy and stress include those of the field and the changed polarisation throughout it, and aren't its faces' own.", "Any faces with which it leaves its phase are passed over, so its faces needn't be those that it has at other thicknesses.", "The bare film that its change counts from is only metastable, 0.24 J/m² over one that has left the phase, in r²SCAN+rVV10.", "No barrier towards the lower film was calculated, so this one may only rest on a shoulder on the way there."]}, "run_times": ["a crystal's r²SCAN+rVV10 relaxation in VASP, with steps from PET-MAD, 10 runs (12 to 24 atoms): 274 to 1,537 s each on 16 vCPUs (AMD EPYC, Intel Xeon).", "a search of the faces with the learned potential PET-MAD, 6 runs (48 to 56 atoms): 233 to 1,007 s each on 16 vCPUs (AMD EPYC, Intel Xeon).", "a film's r²SCAN+rVV10 relaxation in VASP, with steps from PET-MAD, 16 runs (48 to 56 atoms): 327 to 2,246 s each on 16 vCPUs (AMD EPYC, Intel Xeon).", "relaxations with the learned potential PET-MAD, 7 runs (48 to 56 atoms): 41 to 98 s each on 8 vCPUs (AMD EPYC, Intel Xeon).", "a film's single points in VASP, in r²SCAN+rVV10, r²SCAN, PBEsol and the LDA, with Bader's charges by critic2, 2 runs (48 to 56 atoms): 730 to 1,132 s each on 16 vCPUs (AMD EPYC).", "a film's one-shot HSE06 single point in VASP, after one in r²SCAN+rVV10, 2 runs (48 to 56 atoms): 880 to 1,207 s each on 16 vCPUs (AMD EPYC).", "a crystal's single points in VASP, in r²SCAN+rVV10, r²SCAN, PBEsol and the LDA, with Bader's charges by critic2 (12 atoms): 180 s on 8 vCPUs (AMD EPYC).", "a crystal's one-shot HSE06 single point in VASP, after one in r²SCAN+rVV10, 3 runs (12 atoms): 143 to 197 s each on 8 vCPUs (AMD EPYC, Intel Xeon).", "a crystal's single points in VASP, in r²SCAN+rVV10, r²SCAN, PBEsol and the LDA, with Bader's charges by critic2, 2 runs (12 atoms): 179 to 240 s each on 16 vCPUs (AMD EPYC).", "a film's HSE06 single point in VASP, after one in r²SCAN+rVV10 (48 atoms): 4,817 s on 32 vCPUs (Intel Xeon).", "a crystal's HSE06 single point in VASP, after one in r²SCAN+rVV10 (12 atoms): 1,358 s on 32 vCPUs (AMD EPYC).", "a crystal's r²SCAN+rVV10 relaxation in VASP, with steps from PET-MAD, 2 runs (12 atoms): 330 to 446 s each on 8 vCPUs (Intel Xeon).", "a molecule's r²SCAN+rVV10 relaxation in VASP, and its single points in the other functionals (4 atoms): 344 s on 16 vCPUs (Intel Xeon)."]}